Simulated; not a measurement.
{"formula": "TlCuAsO4", "space_group": "C2/c", "property": "band gap", "method": {"name": "HSE06, without phonons or spin–orbit coupling, but for the values that name the coupling", "program": "dft", "known_error": "In our tests on nine magnetic oxides of copper, HSE06's gap was always wider than the measured one, by 1.4 eV on average."}, "notes": ["HSE06's band edges were sought on its k-mesh, at points where the ground state's bands lie at or near their edges, and where its own levels pointed to a narrower gap. So a place that symmetry doesn't fix is usually taken from those bands, and is only rough.", "Excitations within a partly filled d shell can absorb light far below this gap.", "That is with the moments along c, and is only an estimate, since a magnet's band edges may be other states in the two methods.", "Coordinates of k are in the reciprocal axes of the conventional cell.", "The remaining notes are on the crystal's structure and ground state.", "r²SCAN can choose the wrong magnetic order, or give one to a crystal that really has none."], "structure": {"cell": {"a": 6.904, "b": 7.112, "c": 18.327, "beta": 93.1}, "sites": [["Tl", "8f", -0.0004, 0.2029, 0.0624], ["Cu", "8f", 0.249, 0.0768, 0.7496], ["As", "8f", 0.0227, 0.3266, 0.8543], ["O", "8f", 0.1087, 0.1271, 0.6592], ["O", "8f", 0.1088, 0.473, 0.1602], ["O", "8f", 0.131, 0.3323, 0.9374], ["O", "8f", 0.1949, 0.3266, 0.7881]], "relaxed_in": "r²SCAN", "starting_structure": "a calculated one from the Materials Project"}, "values": {"band_gap_eV": 3.38, "gap_type": "indirect", "valence_top_at": "near k = (0, 0.33, 0.5)", "conduction_bottom_at": "zone-boundary point k = (0.5, 0.5, 0)", "least_direct_gap_eV": 3.46, "least_direct_gap_at": "near k = (0, 0.67, 0)", "band_gap_with_spin_orbit_eV": 3.37, "sizes_of_the_largest_moments_within_atomic_spheres_μB": {"Cu": 0.74}}, "ground_state": {"method": "r²SCAN", "program": "dft", "energy_above_hull_meV_per_atom": 0, "band_gap_eV": 1.62, "band_gap_with_spin_orbit_eV": 1.61, "magnetic_order": "antiferromagnetic"}, "notes_on_the_results": {"notes": ["The gap with spin–orbit coupling is HSE06's, less the 0.01 eV that the coupling takes from the gap in r²SCAN on this structure."]}, "run_times": {"this_property": ["HSE06 single point with band energies (28 atoms, 18 k-points, bands at 5 k-points, spin-polarised): 2.3 min on 16 vCPUs (AMD EPYC)."]}}